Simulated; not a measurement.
{"formula": "Sc11Ni4Ga9", "space_group": "Cmmm", "property": "Bader charges", "method": {"name": "r²SCAN, with Bader's analysis of the density", "program": "our DFT code", "known_error": "In our tests on over 100 crystals, our DFT code's and VASP's mean charges of an element differed by 0.01 e in the median, and by about 0.3 e at most, in perchlorates, where our DFT code's match a calculation with all the electrons."}, "notes": ["Sites are numbered by element in the order of the structure's list, and are given only where an element's atoms differ by 0.05 e or more.", "A Bader charge is not an oxidation state: in a salt it's usually smaller, and in an alloy it also counts how the atoms share the space.", "Our own script averages the atoms' charges, and gives any maximum of the density on a bond between two like atoms of a non-metal or metalloid to those atoms.", "Electrons between the atoms, as in an electride, count as an atom's unless the density has a maximum there."], "values": {"mean_charges_e": {"Sc": 1.44, "Ni": -1.36, "Ga": -1.15}, "charges_of_unlike_sites_e": {"Sc1": 1.39, "Sc2": 1.51, "Sc3": 1.37, "Sc4": 1.52, "Sc5": 1.4, "Ga1": -0.85, "Ga2": -1.2, "Ga3": -1.19}, "mean_basin_volumes_Å3": {"Sc": 11.7, "Ni": 18.6, "Ga": 23.8}}, "structure": {"cell": {"a": 12.999, "b": 19.562, "c": 3.279}, "sites": [["Sc", "2a", 0, 0, 0], ["Sc", "4g", 0.3073, 0, 0], ["Sc", "4i", 0, 0.162, 0], ["Sc", "4i", 0, 0.3726, 0], ["Sc", "8p", 0.2412, 0.1714, 0], ["Ni", "8q", 0.1539, 0.3983, 0.5], ["Ga", "2c", 0.5, 0, 0.5], ["Ga", "8q", 0.1035, 0.2655, 0.5], ["Ga", "8q", 0.1472, 0.0708, 0.5]], "relaxed_in": "r²SCAN", "starting_structure": "a calculated one from the Alexandria database"}, "ground_state": {"method": "r²SCAN", "program": "our DFT code", "energy_above_hull_meV_per_atom": 0, "magnetic_order": "none"}, "run_times": {"this_property": ["Our DFT code, r²SCAN single point with Bader charges (24 atoms, 216 k-points): 45 s on 16 vCPUs (Intel Xeon)."]}}